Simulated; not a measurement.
{"material": "HfI3", "space_group": "P6_3/mcm (193)", "method": "Plane-wave PAW DFT in our DFT code, on a perfect, fully ordered crystal, which may really be disordered, or stable only at another pressure or temperature. The main method, r²SCAN, relaxed it at 0 K within its space group, and searched its primitive cell for a lower electronic or magnetic state. Its Fermi surface is in r²SCAN, PBEsol, LAK (the meta-GGA of Lebeda, Aschebrock and Kümmel), HSE06 and r²SCAN with spin–orbit coupling, all from that structure and any moments, with no further search. Spin–orbit coupling is left out unless it's named. The interpolated bands were cut into sheets at a row of energies, for a thermal mean at 295 K, and Chambers's formula was summed over the electrons' semiclassical orbits on them, without magnetic breakdown. Except in any section on phonons, the scattering isn't calculated. Every state is assumed to have either the same mean free path λ or the same relaxation time, whose size then cancels from the weak-field Hall coefficient. In r²SCAN with spin–orbit coupling the sheets are the program's coarser ones, since the run with the usual ones failed. The Hall tensors for assumed scattering in r²SCAN, PBEsol, LAK, HSE06 and r²SCAN with spin–orbit coupling, at 295 and 0 K, and any bands' parts of them, come instead from further runs, in which our own code summed the weak-field limit of Chambers's formula over the sheets' triangles, with no orbits. Those sheets were cut at the usual accuracy.", "definitions": "The Hall tensor R is that of E = (R B) × J, and is negative for electrons. Its mean is a third of its trace. The Hall density is 1/|eR|, from that mean, and counts the carriers only for a single round pocket. ρλ is the resistivity times an equal path, and its mean is that of the mean conductivity. The Hall mobility is the size of the mean R over the mean resistivity, so in an anisotropic metal it mixes directions. It's left out where the anisotropy is extreme, or puts it above the mobility for every choice of axes. The ballistic conductance is per area of the named plane. x lies along a, y in the plane of a and b, and z at right angles to both.", "tests": "Our tests, as shares of a Hall tensor's largest component (or of 0.5e-10 m³/C, if that is more), for assumed scattering: in the main method, finer meshes and sheets moved about 4,000 metals' tensors at 0 K by a median 0.3%, about one in 100 by over 10%, and the worst by 56%. Our own sum over the triangles stands in for the orbits where the usual sheets failed, where ρλ differs over tenfold between directions, or where the tensors at 0 and 295 K lie very far apart. In PBEsol, VASP with BoltzTraP2 repeated 131 cells of up to 8 atoms within a median 2.5% for equal paths and 5% for equal times, though a tenth were over about 20% off, and the worst 73%. The finer settings moved the mean transverse magnetoresistance at 100 T nm by a median 0.3% of itself and up to 20%, where it's over 0.001%. HSE06's k-mesh is twice as coarse as the others', and neither it nor the phonons' meshes were tested.", "lab_check": "Our Hall coefficients missed their lab check, which was fixed beforehand for equal paths. In 15 nonmagnetic compounds at room temperature, two of them silicides and none an aluminide, the main method's differed from the measured ones by a median 59%, with one sign wrong, and 5 of 14 elements' signs were wrong too. For equal times the compounds' differed by 57%, with no sign wrong. With the phonons' own scattering they differed by 39%, with no sign wrong, in the 14 that gave a value. Most of the measurements are of films or were read off figures, and three doubtful ones were left out. Other studies of three of our worst misses, which we looked for only afterwards, differ from those used by up to tenfold and lie nearer to ours, so these figures may overstate our errors up to twofold.", "doubts": ["Dispersion may matter to its structure, and was left out, so any weakly bound layers or chains may lie too far apart.", "Some of these results are doubtful; see the notes after them."], "with_the_phonons'_scattering": "Its phonons weren't calculated, so its stability is unchecked too.", "Hall_coefficient_at_295_K_for_assumed_scattering_1e-10_m3_C": {"r²SCAN": {"equal_mean_free_paths": {"field along a": -21.3, "field along c": -252.0, "mean": -98.3}, "equal_relaxation_times": {"field along a": -1.77, "field along c": -175.0, "mean": -59.5}}, "PBEsol": {"equal_mean_free_paths": {"field along a": -14.5, "field along c": -73.2, "mean": -34.0}, "equal_relaxation_times": {"field along a": -2.6, "field along c": -62.2, "mean": -22.5}}, "LAK": {"equal_mean_free_paths": {"field along a": -21.7, "field along c": -262.0, "mean": -102.0}, "equal_relaxation_times": {"field along a": -1.87, "field along c": -180.0, "mean": -61.4}}, "HSE06": {"equal_mean_free_paths": {"field along a": -6.75, "field along c": -3230.0, "mean": -1080.0}, "equal_relaxation_times": {"field along a": 9.37, "field along c": -594.0, "mean": -192.0}}, "r²SCAN with spin–orbit coupling": {"equal_mean_free_paths": {"field along a": -21.5, "field along c": -256.0, "mean": -99.6}, "equal_relaxation_times": {"field along a": -1.88, "field along c": -166.0, "mean": -56.4}}}, "its_mean_for_equal_paths": {"sign": "All 5 methods with a value have it negative, though they share that assumption.", "range_across_methods_1e-10_m3_C": 1050.0, "as_percent_of_their_mean_size": 370.0}, "from_that_mean": {"r²SCAN": {"sign": "as of electrons", "Hall_density_1e22_per_cm3": 0.0635, "Hall_density_per_atom": 0.0257}, "PBEsol": {"sign": "as of electrons", "Hall_density_1e22_per_cm3": 0.183, "Hall_density_per_atom": 0.0742, "Hall_mobility_for_each_nm_of_path_cm2_V_s": 6.4}, "LAK": {"sign": "as of electrons", "Hall_density_1e22_per_cm3": 0.0614, "Hall_density_per_atom": 0.0248}, "HSE06": {"sign": "as of electrons", "Hall_density_1e22_per_cm3": 0.00577, "Hall_density_per_atom": 0.00233}, "r²SCAN with spin–orbit coupling": {"sign": "as of electrons", "Hall_density_1e22_per_cm3": 0.0626, "Hall_density_per_atom": 0.0254}}, "by_band_in_r²SCAN_for_equal_paths": {"about": "The bands near the Fermi level, upwards in energy, but for those with next to no part. Two that a screw axis sticks together on a face of the zone count as one.", "bands": [{"percent_of_the_conductivity": 100.0, "part_of_the_mean_Hall_coefficient_1e-10_m3_C": -98.1}, {"percent_of_the_conductivity": 0.0, "part_of_the_mean_Hall_coefficient_1e-10_m3_C": -0.15}]}, "magnetoresistance": {"about": "The rise of the resistivity in a field, in % and to no finer than 0.001, for equal paths. It depends only on the field times the path. A mean is over fields and currents along x, y and z. These values have no lab check.", "transverse_mean": {"r²SCAN": {"100 T nm": 0.66, "1000 T nm": 36.0}, "PBEsol": {"100 T nm": 0.58, "1000 T nm": 28.0}, "LAK": {"100 T nm": 0.62, "1000 T nm": 37.0}, "HSE06": {"100 T nm": 0.74, "1000 T nm": 41.0}, "r²SCAN with spin–orbit coupling": {"100 T nm": 1.4, "1000 T nm": 47.0}}, "longitudinal_mean": {"r²SCAN": {"100 T nm": 0.081, "1000 T nm": 2.8}, "PBEsol": {"100 T nm": 0.13, "1000 T nm": 4.0}, "LAK": {"100 T nm": 0.077, "1000 T nm": 2.7}, "HSE06": {"100 T nm": 0.21, "1000 T nm": 14.0}, "r²SCAN with spin–orbit coupling": {"100 T nm": 0.19, "1000 T nm": 3.6}}, "in_r²SCAN_at_100_T_nm": {"field along x": {"current along x": 0.12, "current along y": 1.2, "current along z": 0.019}, "field along y": {"current along x": 1.2, "current along y": 0.12, "current along z": 0.019}, "field along z": {"current along x": 0.74, "current along y": 0.74, "current along z": 0.005}}}, "Fermi_surface": {"r²SCAN": {"rho_lambda_1e-16_ohm_m2": {"along a": 213.0, "along c": 30.0, "mean": 70.2}, "mean_speed_1e5_m_s": 6.96, "ballistic_conductance_1e15_S_m2": {"(0001)": 0.177, "(10-10)": 0.04, "(11-20)": 0.0397, "(10-11)": 0.138}}, "PBEsol": {"rho_lambda_1e-16_ohm_m2": {"along a": 100.0, "along c": 27.5, "mean": 53.2}, "mean_speed_1e5_m_s": 5.18, "ballistic_conductance_1e15_S_m2": {"(0001)": 0.204, "(10-10)": 0.0778, "(11-20)": 0.0772, "(10-11)": 0.171}}, "LAK": {"rho_lambda_1e-16_ohm_m2": {"along a": 217.0, "along c": 30.0, "mean": 70.6}, "mean_speed_1e5_m_s": 7.1, "ballistic_conductance_1e15_S_m2": {"(0001)": 0.176, "(10-10)": 0.0399, "(11-20)": 0.0395, "(10-11)": 0.137}}, "HSE06": {"rho_lambda_1e-16_ohm_m2": {"along a": 7300.0, "along c": 32.4, "mean": 96.3}, "mean_speed_1e5_m_s": 10.6, "ballistic_conductance_1e15_S_m2": {"(0001)": 0.155, "(10-10)": 0.00758, "(11-20)": 0.00742, "(10-11)": 0.111}}, "r²SCAN with spin–orbit coupling": {"rho_lambda_1e-16_ohm_m2": {"along a": 227.0, "along c": 30.2, "mean": 71.5}, "mean_speed_1e5_m_s": 6.46, "ballistic_conductance_1e15_S_m2": {"(0001)": 0.176, "(10-10)": 0.0382, "(11-20)": 0.0378, "(10-11)": 0.136}}}, "at_0_K": {"Hall_coefficient_1e-10_m3_C": {"r²SCAN": {"equal_mean_free_paths": {"field along a": -22.8, "field along c": -261.0, "mean": -102.0}, "equal_relaxation_times": {"field along a": -1.92, "field along c": -201.0, "mean": -68.2}}, "PBEsol": {"equal_mean_free_paths": {"field along a": -14.4, "field along c": -85.9, "mean": -38.2}, "equal_relaxation_times": {"field along a": -2.66, "field along c": -71.9, "mean": -25.7}}, "LAK": {"equal_mean_free_paths": {"field along a": -23.4, "field along c": -271.0, "mean": -106.0}, "equal_relaxation_times": {"field along a": -2.0, "field along c": -204.0, "mean": -69.3}}, "HSE06": {"equal_mean_free_paths": {"field along a": 0.688, "field along c": -588.0, "mean": -195.0}, "equal_relaxation_times": {"field along a": 9.72, "field along c": -580.0, "mean": -187.0}}, "r²SCAN with spin–orbit coupling": {"equal_mean_free_paths": {"field along a": -23.3, "field along c": -262.0, "mean": -103.0}, "equal_relaxation_times": {"field along a": -1.98, "field along c": -195.0, "mean": -66.2}}}, "largest_change_of_a_component_with_finer_meshes_and_sheets_in_r²SCAN": {"equal_mean_free_paths": {"1e-10_m3_C": 6.3, "percent_of_the_largest_component": 2.4}, "equal_relaxation_times": {"1e-10_m3_C": 4.1, "percent_of_the_largest_component": 2.1}}}, "copper_calculated_likewise": {"Hall_coefficient_at_295_K_1e-10_m3_C": {"with_the_phonons'_scattering": {"r²SCAN": -0.399, "PBEsol": -0.389, "RPBE": -0.477}, "equal_mean_free_paths": {"r²SCAN": -0.357, "PBEsol": -0.358, "LAK": -0.35, "HSE06": -0.375}, "equal_relaxation_times": {"r²SCAN": -0.452, "PBEsol": -0.453, "LAK": -0.444, "HSE06": -0.472}}, "transverse_magnetoresistance_at_100_T_nm_percent": {"r²SCAN": 0.027, "PBEsol": 0.027, "LAK": 0.027, "HSE06": 0.028}}, "structure_in_r²SCAN": {"conventional_cell": {"lengths_A": [7.5997, 7.5997, 6.474], "angles_deg": [90.0, 90.0, 120.0]}, "primitive_vectors_A": [[7.5997, 0.0, 0.0], [-3.7999, 6.5815, 0.0], [0.0, 0.0, 6.474]], "fractional_sites": [["Hf", 0.0, 0.0, 0.0], ["Hf", 0.0, 0.0, 0.5], ["I", 0.3157, 0.0, 0.25], ["I", 0.0, 0.3157, 0.25], ["I", 0.6843, 0.6843, 0.25], ["I", 0.6843, 0.0, 0.75], ["I", 0.0, 0.6843, 0.75], ["I", 0.3157, 0.3157, 0.75]]}, "notes_on_the_results": {"doubts": ["In HSE06 the program found a gap on its coarse mesh, and warned that it may be false.", "In r²SCAN its ρλ differs 7.1-fold between directions, so a polycrystal's Hall coefficient can lie far from this mean.", "In HSE06 it conducts so poorly in some direction that the Hall components with the current or the Hall voltage along it, and so their mean, may be numerically unsure.", "In HSE06 the Hall tensor's terms change sharply with energy, which our row of energies may not resolve, so at 295 K it may be 10% off or more."]}, "run_times": ["r²SCAN relaxation of the crystal, with a search for lower electronic states, in our DFT code (8 atoms): 336 s on 32 vCPUs (Intel Xeon).", "r²SCAN Fermi sheets at 295 K, with their orbits in a magnetic field, in our DFT code (8 atoms): 34 s on 16 vCPUs (Intel Xeon).", "r²SCAN Fermi sheets at 0 K, with their orbits in a magnetic field, in our DFT code, 2 runs (8 atoms): 43 to 60 s each on 16 vCPUs (Intel Xeon).", "PBEsol Fermi sheets at 295 K, with their orbits in a magnetic field, in our DFT code (8 atoms): 40 s on 16 vCPUs (AMD EPYC).", "PBEsol Fermi sheets at 0 K, with their orbits in a magnetic field, in our DFT code (8 atoms): 16 s on 16 vCPUs (Intel Xeon).", "LAK Fermi sheets at 295 K, with their orbits in a magnetic field, in our DFT code (8 atoms): 25 s on 16 vCPUs (AMD EPYC).", "LAK Fermi sheets at 0 K, with their orbits in a magnetic field, in our DFT code (8 atoms): 29 s on 16 vCPUs (Intel Xeon).", "HSE06 Fermi sheets at 295 K, with their orbits in a magnetic field, in our DFT code (8 atoms): 52 s on 16 vCPUs (Intel Xeon).", "HSE06 Fermi sheets at 0 K, with their orbits in a magnetic field, in our DFT code (8 atoms): 37 s on 16 vCPUs (AMD EPYC).", "r²SCAN with spin–orbit coupling Fermi sheets at 295 K, with their orbits in a magnetic field, in our DFT code, in which at least one calculation stopped for want of memory: 78 s on 16 vCPUs (AMD EPYC).", "r²SCAN with spin–orbit coupling Fermi sheets at 295 K, with their orbits in a magnetic field, in our DFT code (8 atoms): 192 s on 16 vCPUs (Intel Xeon).", "r²SCAN with spin–orbit coupling Fermi sheets at 0 K, with their orbits in a magnetic field, in our DFT code (8 atoms): 75 s on 16 vCPUs (Intel Xeon).", "r²SCAN Fermi sheets at 295 K, for the sum over their triangles, in our DFT code (8 atoms): 41 s on 16 vCPUs (AMD EPYC).", "PBEsol Fermi sheets at 295 K, for the sum over their triangles, in our DFT code (8 atoms): 70 s on 16 vCPUs (Intel Xeon).", "LAK Fermi sheets at 295 K, for the sum over their triangles, in our DFT code (8 atoms): 59 s on 16 vCPUs (AMD EPYC).", "HSE06 Fermi sheets at 295 K, for the sum over their triangles, in our DFT code (8 atoms): 73 s on 16 vCPUs (AMD EPYC).", "r²SCAN with spin–orbit coupling Fermi sheets at 295 K, for the sum over their triangles, in our DFT code, in which at least one calculation stopped for want of memory: 311 s on 16 vCPUs (AMD EPYC).", "r²SCAN with spin–orbit coupling Fermi sheets at 295 K, for the sum over their triangles, in our DFT code (8 atoms): 841 s on 32 vCPUs (AMD EPYC).", "r²SCAN Fermi sheets at 0 K, for the sum over their triangles, in our DFT code (8 atoms): 25 s on 16 vCPUs (AMD EPYC)."]}